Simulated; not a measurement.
{"formula": "Cs3AgMg2Cl8", "space_group": "P-3m1", "property": "electric field gradients and quadrupole couplings", "method": {"name": "r²SCAN+rVV10", "program": "dft", "known_error": "In our tests on 74 crystals, 83 quadrupole couplings of various elements lay typically 10% from the measured ones, and within 25% four times in five, though small ones can be far off."}, "notes": ["The gradients are for atoms at rest. Vzz is the tensor's principal value of largest size. A coupling is the size of eQVzz/h, for the isotope's tabulated quadrupole moment Q (Stone, IAEA, INDC(NDS)-0833, 2021). A site's number counts its element's sites in the structure's order.", "The remaining notes are on the crystal's structure and ground state.", "r²SCAN+rVV10 puts Cu's and Ag's filled d levels too high, so such a compound's gap is typically 1 to 2 eV too narrow, and can close."], "values": {"sites": {"Cs1": {"Vzz_1e21_V_per_m2": -5.8, "asymmetry": 0.0, "isotope": "133Cs", "quadrupole_coupling_size_MHz": 0.481, "highest_NQR_line_MHz": 0.103}, "Cs2": {"Vzz_1e21_V_per_m2": -2.38, "asymmetry": 0.0, "isotope": "133Cs", "quadrupole_coupling_size_MHz": 0.197, "highest_NQR_line_MHz": 0.042}, "Ag": {"Vzz_1e21_V_per_m2": -2.5, "asymmetry": 0.0}, "Mg": {"Vzz_1e21_V_per_m2": -1.23, "asymmetry": 0.0, "isotope": "25Mg", "quadrupole_coupling_size_MHz": 5.93, "highest_NQR_line_MHz": 1.78}, "Cl1": {"Vzz_1e21_V_per_m2": 5.15, "asymmetry": 0.0, "Vzz_axis": "along c (towards a neighbouring Mg)", "isotope": "35Cl", "quadrupole_coupling_size_MHz": 10.2, "highest_NQR_line_MHz": 5.09}, "Cl2": {"Vzz_1e21_V_per_m2": 7.22, "asymmetry": 0.03, "Vzz_axis": "at 14° to its shortest bond (to Mg)", "isotope": "35Cl", "quadrupole_coupling_size_MHz": 14.3, "highest_NQR_line_MHz": 7.13}}}, "structure": {"cell": {"a": 7.236, "c": 9.545}, "sites": [["Cs", "1a", 0, 0, 0], ["Cs", "2d", "1/3", "2/3", 0.3767], ["Ag", "1b", 0, 0, 0.5], ["Mg", "2d", "1/3", "2/3", 0.7918], ["Cl", "2d", "1/3", "2/3", 0.0306], ["Cl", "6i", 0.1648, 0.8352, 0.6864]], "relaxed_in": "r²SCAN+rVV10", "starting_structure": "a calculated one from the Alexandria database"}, "ground_state": {"method": "r²SCAN+rVV10", "program": "dft", "energy_above_hull_meV_per_atom": 59, "magnetic_order": "none"}, "notes_on_the_results": {"notes": ["By Löwdin's projections, Cl1's p orbital along the axis of Vzz holds 1.83 electrons, and the two across it 1.93 each on average; Cl2's p orbital along the axis of Vzz holds 1.84 electrons, and the two across it 1.89 each on average. These counts move charge from anions to cations, so they compare only between sites with like neighbours, and to about 0.03 electron. In our tests an imbalance of under 0.2 electron followed the gradient poorly."]}, "run_times": {"this_property": ["r²SCAN+rVV10 single point with electric field gradients (14 atoms, 100 k-points): 31 s on 4 vCPUs (Intel Xeon).", "r²SCAN+rVV10 single point (14 atoms, 100 k-points): 39 s on 4 vCPUs (Intel Xeon).", "Together these used 4.7 vCPU-minutes."]}}